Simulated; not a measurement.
{"material": "amorphous SiO₂/largely crystalline HfO₂ with an oxide layer of 75% Te and 25% Ga", "family": "dipole layers between amorphous silica and largely crystalline hafnia", "design": {"dopant": "Ga", "codopant": "Te", "share": 75}, "added_cations_1e14_per_cm2": {"Ga": 1.81, "Te": 5.44}, "method": "Learned potentials made this structure. NEP89 quenched the two films, and PET-MAD relaxed them, and then, with every mass set to 25 u, melted the middle of the stack at 5000 K, held it at 3200 K for 4.5 ps, cooled it to 1400 K in 9 ps and then to 100 K, and relaxed it. r²SCAN at 500 eV (PAW, Γ point, dipole correction) then relaxed it for up to 12 steps, towards 0.12 eV/Å. Atoms tagged 0 stayed where the potentials put them, and those tagged 2 moved as one body. The undoped stacks' and crystalline oxides' values were calculated beforehand in the DFT code, with the same PAW files. A threshold shift is the vacuum step of a blank, which is the same stack with a layer of HfO₂, less this stack's.", "check_against_measurements": "This method missed its check: for six elements, differences between mean shifts were 0.32 V off, where 0.25 was allowed and predicting no change gives 0.44. That supports a large change's direction, and not its size. The other quantities are unchecked. No measured shift was compared for Ga. No measured shift was compared for Te.", "limits": "There is no silicon channel, gate metal or fixed charge, and the layer was put at the interface by hand. The potentials have no explicit long-range electrostatics. PET-MAD's energies favour large dipoles more than r²SCAN's do, so it probably exaggerates differences between layers. The slab's free faces can set its gap. The melt's height is fixed by an assumed volume for each oxide, which the added thickness mostly repeats.", "note": "This is one small glass. Its step scatters from glass to glass by 0.6 to 1.2 V, depending on the layer, so only the mean of many is a prediction. A state's shares are as the DFT code divides it among the atoms, and another division would give other shares.", "zero_of_the_shifts": "The blank only adds HfO₂ to HfO₂, which should shift nothing, yet its vacuum step lies 0.26 ± 0.05 V from that of the stack with no layer, for an unknown cause. So the zero of these shifts is unsure by about that much, and those from the blank were mostly more negative than the measured ones.", "threshold_shift_of_all_cells_V": {"mean": -0.64, "standard_error": 0.068, "cells": 127, "mean_from_the_stack_with_no_layer": -0.374}, "r2SCAN": {"vacuum_step_hafnia_less_silica_eV": -0.612, "slab_gap_eV": 3.357, "highest_filled_state_shares": {"O": 0.94, "Si": 0.0, "Hf": 0.02, "Te": 0.02, "Ga": 0.02}, "lowest_empty_state_shares": {"O": 0.47, "Si": 0.02, "Hf": 0.03, "Te": 0.47, "Ga": 0.0}, "threshold_shift_V": -1.391, "largest_force_left_eV_per_angstrom": 0.09, "dopants": {"Ga": {"effective_coordination_number": 3.94, "oxygen_bond_angstrom": 1.846, "share_of_its_oxygens_on_Si": 0.29, "share_of_its_oxygens_on_Hf": 0.43}, "Te": {"effective_coordination_number": 3.47, "oxygen_bond_angstrom": 1.936, "share_of_its_oxygens_on_Si": 0.55, "share_of_its_oxygens_on_Hf": 0.36}}, "Si_O_Si_bridges": 41, "oxygens_on_one_Si": 14, "O_O_bonds": 0}, "structure_from_the_learned_potentials": {"cell_angstrom": [10.5, 10.5, 30.0], "elements": "O O Si O Si Si Si O O O O Si O O O O O O O Si O Si O Si O Si Si O O Si O Si O O O O O Si O O Si O Si Si O O Si O O O O Si Si O O O Si O Si O O O O O O O O Si O Si Si O Hf O O Hf O Hf O O Hf O Hf O O O O O Hf Hf O O Hf O O O O Hf O O Hf O O O O O O O Hf Hf O O O O Hf O Hf O Hf Hf O O Hf Hf Hf O O Hf O O Hf O Hf O O O O Hf O Hf O O O O O O O Te Te Te O O O O Te Te O O O Te O Ga Ga O O O O", "tags": "01110001101101101001010101101101101111000100010111111011000110001001110122111111122221211221121121211211112212212122222112221121222221112211212111111111111111111111111", "positions_angstrom": [[1.367, 3.552, 9.094], [3.498, 4.096, 12.952], [7.031, 4.651, 9.457], [8.04, 9.766, 17.326], [2.68, 0.043, 7.299], [1.785, 3.06, 7.598], [7.221, 2.867, 5.983], [8.832, 10.354, 13.699], [6.906, 7.712, 10.838], [1.906, 1.447, 7.531], [7.925, 2.026, 11.808], [3.858, 7.805, 12.312], [5.672, 4.278, 8.686], [0.226, 0.337, 11.851], [3.578, 9.236, 13.063], [3.459, 10.0, 8.645], [1.029, 10.324, 14.2], [0.466, 3.497, 6.673], [2.461, 7.602, 8.625], [1.552, 4.562, 15.753], [6.526, 1.433, 5.582], [8.162, 5.509, 15.986], [8.234, 2.994, 7.335], [7.428, 9.23, 10.693], [9.153, 5.465, 6.605], [7.19, 10.498, 13.553], [8.902, 2.361, 10.568], [6.089, 9.77, 6.816], [9.019, 9.154, 10.939], [6.615, 2.644, 12.608], [8.081, 5.749, 8.924], [10.13, 10.199, 10.436], [1.475, 4.862, 11.482], [5.876, 3.805, 6.196], [3.225, 1.445, 13.458], [1.452, 5.06, 14.215], [6.243, 5.281, 10.745], [1.278, 3.454, 10.694], [10.291, 7.312, 7.918], [7.688, 7.738, 7.393], [4.943, 3.433, 7.507], [10.272, 3.045, 11.089], [8.811, 6.591, 7.726], [9.366, 3.856, 6.453], [3.839, 0.305, 6.151], [3.849, 8.24, 10.77], [5.399, 0.698, 6.548], [2.497, 2.473, 11.173], [6.652, 1.537, 13.826], [5.218, 7.006, 12.826], [2.718, 6.738, 12.691], [2.294, 5.189, 12.837], [9.577, 3.002, 15.346], [5.242, 8.067, 8.606], [6.758, 4.198, 12.99], [2.888, 3.707, 16.067], [3.756, 8.474, 9.177], [8.5, 3.417, 5.063], [6.584, 8.789, 7.983], [10.096, 2.088, 14.062], [1.506, 5.886, 16.735], [1.533, 9.385, 7.003], [3.312, 3.668, 7.296], [7.314, 9.8, 9.032], [0.373, 3.558, 16.148], [0.505, 9.265, 9.395], [5.182, 1.82, 7.738], [10.257, 0.571, 13.423], [7.97, 3.404, 9.794], [3.628, 2.574, 12.348], [1.046, 8.33, 8.181], [9.408, 1.02, 9.765], [8.407, 9.595, 23.402], [4.909, 0.53, 24.929], [4.791, 9.282, 21.267], [1.502, 0.208, 19.51], [1.296, 9.38, 21.132], [4.88, 5.314, 19.436], [8.486, 9.225, 21.251], [10.397, 3.922, 19.447], [10.0, 2.471, 20.773], [10.154, 5.463, 23.121], [1.402, 4.344, 23.406], [3.157, 0.207, 23.118], [3.155, 5.454, 23.111], [6.469, 9.604, 14.685], [10.157, 0.212, 23.11], [0.398, 8.692, 16.404], [1.424, 5.271, 19.7], [6.656, 6.93, 24.503], [1.404, 0.529, 24.931], [3.335, 1.252, 19.343], [4.973, 10.405, 19.491], [1.402, 2.971, 24.88], [6.774, 5.867, 15.182], [8.637, 2.176, 16.36], [4.901, 2.972, 24.884], [8.622, 5.159, 19.521], [3.154, 2.928, 22.924], [2.918, 3.741, 18.996], [6.684, 2.58, 20.761], [8.404, 5.782, 24.937], [8.887, 6.836, 16.472], [1.701, 4.152, 21.316], [5.764, 3.476, 19.031], [8.367, 4.032, 21.262], [10.155, 8.185, 22.924], [6.655, 8.184, 22.92], [6.7, 7.676, 20.868], [10.156, 6.933, 24.508], [4.906, 5.781, 24.926], [4.875, 6.773, 20.958], [10.157, 2.936, 22.923], [8.168, 3.029, 19.109], [3.156, 6.927, 24.499], [3.156, 8.18, 22.915], [10.157, 1.679, 24.504], [6.657, 0.211, 23.112], [6.657, 1.677, 24.508], [3.277, 2.668, 20.887], [8.3, 1.354, 21.12], [8.407, 0.529, 24.93], [1.406, 9.594, 23.402], [3.156, 1.677, 24.508], [10.158, 7.864, 20.78], [6.746, 6.077, 19.436], [8.405, 8.224, 24.876], [3.161, 7.92, 20.785], [4.905, 8.222, 24.873], [8.408, 2.971, 24.878], [4.905, 4.339, 23.405], [6.657, 5.458, 23.114], [8.406, 4.346, 23.408], [5.02, 1.465, 21.045], [4.908, 5.298, 17.325], [8.522, 6.676, 21.023], [1.408, 8.223, 24.874], [4.907, 9.593, 23.402], [1.436, 1.621, 20.944], [8.34, 10.363, 19.553], [1.408, 5.782, 24.932], [9.873, 8.913, 19.019], [6.651, 2.932, 22.927], [10.25, 6.382, 19.191], [5.745, 7.84, 16.904], [5.159, 2.387, 11.856], [6.797, 10.038, 11.993], [6.879, 6.219, 12.229], [5.082, 6.449, 15.881], [7.079, 2.769, 17.575], [8.87, 4.451, 14.96], [6.62, 9.056, 19.461], [1.738, 1.303, 17.458], [3.083, 9.254, 19.241], [3.274, 2.376, 17.51], [1.926, 7.794, 16.986], [3.106, 6.391, 19.245], [5.021, 10.484, 17.42], [7.851, 4.689, 17.382], [2.907, 10.308, 14.481], [1.401, 6.807, 21.082], [9.278, 8.432, 17.254], [6.341, 9.593, 16.541], [6.712, 1.096, 19.099], [10.103, 0.941, 19.355], [4.814, 4.102, 21.215], [2.844, 8.216, 15.416]]}, "structure_after_r2SCAN": {"cell_angstrom": [10.5, 10.5, 30.0], "elements": "O O Si O Si Si Si O O O O Si O O O O O O O Si O Si O Si O Si Si O O Si O Si O O O O O Si O O Si O Si Si O O Si O O O O Si Si O O O Si O Si O O O O O O O O Si O Si Si O Hf O O Hf O Hf O O Hf O Hf O O O O O Hf Hf O O Hf O O O O Hf O O Hf O O O O O O O Hf Hf O O O O Hf O Hf O Hf Hf O O Hf Hf Hf O O Hf O O Hf O Hf O O O O Hf O Hf O O O O O O O Te Te Te O O O O Te Te O O O Te O Ga Ga O O O O", "tags": "01110001101101101001010101101101101111000100010111111011000110001001110122111111122221211221121121211211112212212122222112221121222221112211212111111111111111111111111", "positions_angstrom": [[1.367, 3.552, 9.094], [3.614, 4.099, 12.872], [7.034, 4.646, 9.461], [8.387, 9.552, 17.024], [2.68, 0.043, 7.299], [1.785, 3.06, 7.598], [7.221, 2.867, 5.983], [8.992, 10.39, 13.582], [6.961, 7.717, 10.831], [1.906, 1.447, 7.531], [8.009, 2.072, 11.836], [3.963, 7.798, 12.295], [5.672, 4.278, 8.686], [0.383, 0.313, 11.749], [3.75, 9.234, 13.036], [3.459, 10.0, 8.645], [1.21, 10.182, 14.047], [0.466, 3.497, 6.673], [2.461, 7.602, 8.625], [1.807, 4.438, 15.662], [6.526, 1.433, 5.582], [8.484, 5.36, 15.741], [8.234, 2.994, 7.335], [7.475, 9.235, 10.665], [9.153, 5.465, 6.605], [7.344, 10.491, 13.466], [8.943, 2.384, 10.57], [6.089, 9.77, 6.816], [9.061, 9.166, 10.922], [6.671, 2.633, 12.619], [8.081, 5.749, 8.924], [10.159, 10.213, 10.409], [1.555, 4.863, 11.456], [5.876, 3.805, 6.196], [3.317, 1.436, 13.458], [1.591, 5.041, 14.175], [6.258, 5.289, 10.738], [1.333, 3.448, 10.698], [10.291, 7.312, 7.918], [7.688, 7.738, 7.393], [4.943, 3.433, 7.507], [10.316, 3.064, 11.078], [8.811, 6.591, 7.726], [9.366, 3.856, 6.453], [3.839, 0.305, 6.151], [3.882, 8.24, 10.756], [5.399, 0.698, 6.548], [2.548, 2.457, 11.167], [6.746, 1.498, 13.818], [5.319, 6.985, 12.786], [2.815, 6.741, 12.656], [2.407, 5.19, 12.791], [9.871, 2.877, 15.216], [5.242, 8.067, 8.606], [6.758, 4.196, 12.974], [3.117, 3.504, 15.793], [3.756, 8.474, 9.177], [8.5, 3.417, 5.063], [6.584, 8.789, 7.983], [10.461, 2.018, 13.942], [1.938, 5.688, 16.721], [1.533, 9.385, 7.003], [3.312, 3.668, 7.296], [7.314, 9.8, 9.032], [0.578, 3.51, 16.096], [0.505, 9.265, 9.395], [5.182, 1.82, 7.738], [10.465, 0.505, 13.326], [7.981, 3.404, 9.792], [3.705, 2.556, 12.325], [1.046, 8.33, 8.181], [9.421, 1.037, 9.763], [8.811, 9.373, 23.096], [5.313, 0.308, 24.624], [5.203, 9.068, 20.97], [1.889, 0.035, 19.231], [1.677, 9.186, 20.82], [5.29, 5.132, 19.167], [8.886, 9.026, 20.934], [10.779, 3.742, 19.2], [10.369, 2.268, 20.478], [10.559, 5.241, 22.815], [1.807, 4.122, 23.1], [3.561, -0.015, 22.812], [3.56, 5.232, 22.806], [6.7, 9.464, 14.514], [10.561, -0.01, 22.804], [0.774, 8.486, 16.106], [1.814, 5.093, 19.371], [7.061, 6.708, 24.197], [1.809, 0.307, 24.625], [3.713, 1.102, 19.026], [5.346, 10.231, 19.213], [1.806, 2.749, 24.575], [7.118, 5.868, 14.984], [8.967, 1.959, 16.174], [5.306, 2.75, 24.578], [9.01, 4.974, 19.219], [3.559, 2.706, 22.618], [3.276, 3.546, 18.669], [7.074, 2.399, 20.472], [8.808, 5.56, 24.631], [9.338, 6.629, 16.163], [2.142, 3.977, 20.994], [6.096, 3.26, 18.759], [8.753, 3.824, 20.968], [10.56, 7.964, 22.618], [7.06, 7.962, 22.614], [7.096, 7.498, 20.571], [10.561, 6.711, 24.203], [5.31, 5.559, 24.62], [5.282, 6.571, 20.694], [10.561, 2.714, 22.617], [8.516, 2.88, 18.818], [3.561, 6.705, 24.193], [3.56, 7.958, 22.61], [10.562, 1.457, 24.198], [7.062, -0.011, 22.807], [7.061, 1.455, 24.202], [3.661, 2.493, 20.582], [8.668, 1.141, 20.787], [8.812, 0.307, 24.624], [1.81, 9.372, 23.096], [3.561, 1.455, 24.203], [10.545, 7.664, 20.478], [7.133, 5.905, 19.149], [8.81, 8.002, 24.57], [3.569, 7.715, 20.499], [5.31, 8.0, 24.568], [8.812, 2.749, 24.572], [5.31, 4.117, 23.1], [7.061, 5.237, 22.808], [8.811, 4.124, 23.102], [5.425, 1.257, 20.73], [5.283, 5.061, 17.055], [8.914, 6.475, 20.73], [1.812, 8.001, 24.569], [5.312, 9.371, 23.096], [1.826, 1.435, 20.655], [8.736, 10.166, 19.226], [1.812, 5.56, 24.626], [10.245, 8.721, 18.699], [7.055, 2.71, 22.621], [10.628, 6.2, 18.885], [6.029, 7.646, 16.75], [5.234, 2.337, 11.841], [6.876, 10.106, 11.914], [6.963, 6.208, 12.194], [5.38, 6.29, 15.686], [7.386, 2.57, 17.315], [9.103, 4.246, 14.714], [7.001, 8.902, 19.169], [2.143, 1.098, 17.121], [3.499, 9.093, 18.98], [3.651, 2.21, 17.208], [2.232, 7.65, 16.901], [3.532, 6.222, 18.964], [5.343, 10.344, 17.161], [8.183, 4.544, 17.128], [3.052, 10.287, 14.439], [1.795, 6.614, 20.761], [9.644, 8.246, 16.931], [6.643, 9.383, 16.355], [7.127, 0.941, 18.718], [10.5, 0.76, 19.049], [5.217, 3.9, 20.925], [3.271, 8.037, 15.427]]}, "run_times": ["melt and quench of 2 cells with the learned potential PET-MAD, 64 runs (167 atoms): 2,304 to 5,700 s each on 4 vCPUs (AMD EPYC, Intel Xeon).", "r²SCAN relaxation, 128 runs (167 atoms): 124 to 1,288 s each on 16 vCPUs (AMD EPYC, Intel Xeon).", "HSE06 single point, 3 runs (167 atoms): 437 to 602 s each on 16 vCPUs (AMD EPYC)."]}